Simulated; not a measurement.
{"formula": "Mn3PS8", "space_group": "R-3m", "property": "lattice thermal conductivity", "of": {"temperature_K": 600}, "method": {"name": "the phonons' Boltzmann equation with three-phonon, four-phonon and isotope scattering but none by spins, and wave-like tunnelling between branches, on forces from r²SCAN+rVV10", "program": "The DFT code, phono3py 4.13 and FourPhonon 1.3, with our own scripts for the force constants", "known_error": "In our test of r²SCAN+rVV10 near 300 K on 14 crystals of layers or chains, and none of molecules, it was typically a factor of 1.4 from the measured value, and mostly too high. None of those was a metal or a magnet, or held hydrogen."}, "notes": ["The conductivity is a mean over directions, for the perfect lattice as it is at 0 K, whether or not that survives to this temperature.", "Across weak bonds the value is the least sure: in three layered crystals, other random supercells moved it by 11 to 24%, and the ratio of the best direction to the worst by up to 37%.", "The forces are those of the antiferromagnetic state that was calculated, at 0 K. Heat that the spins carry is left out, and so is their scattering of phonons. That scattering would lower the lattice's part, above all where the spins are disordered. In our test at 300 K, MnF₂, MnO and MnTe, and NiO and Fe₂O₃ with a U, came out at 0.7 to 1.4 times their measured conductivities, but Cr₂O₃ at 3.4 times.", "The strongest bonds set the cubic forces' share, which says little of a loosely held atom.", "The carriers' medians are weighted by the heat that each mode carries, and that of the free path needn't be the product of the other two. These medians follow whichever modes still carry the heat, so more scattering can raise them.", "The carriers' speed along a direction is only its part that way, and the figures that name no direction are of the mean.", "Branches are counted from the lowest at each wavevector.", "The phonons' mesh has 729 wavevectors, and a listed mode's share of the heat is that of all its equivalent wavevectors together. The modes nearest Γ also stand for the longer waves that the mesh misses, so their shares, and those of the lowest frequencies, depend on the mesh.", "Tunnelling between branches is in the conductivity, and is left out of the shares of the heat and of the medians.", "The crystal is taken as perfectly ordered, and any mixing of its elements on one kind of site, as in a solid solution, would usually lower the conductivity, and greatly if their masses differ widely.", "An element's sites are numbered in the order in which the structure lists them.", "The heat capacity and the diffusivity too are the vibrations' alone.", "Wavevectors q are in the reciprocal axes of the conventional cell.", "The remaining notes are on the crystal's structure and ground state.", "Without a U, the gap in r²SCAN+rVV10 of a compound with moments on an open d shell can be several times too narrow.", "r²SCAN+rVV10 can choose the wrong magnetic order, or give one to a crystal that really has none."], "caution": "Some of these results are doubtful; see the notes after them.", "values": {"conductivity_W_per_m_K": 14, "conductivity_by_axis_W_per_m_K": {"a": 21, "b": 21, "c": 1.4}, "isotopically_pure_conductivity_W_per_m_K": 14, "conductivity_in_100_nm_grains_W_per_m_K": 9.8, "conductivity_by_axis_within_one_100_nm_grain_W_per_m_K": {"a": 14, "b": 14, "c": 0.83}, "frequency_below_which_heat_is_carried_in_100_nm_grains_cm-1": {"50%": 107, "90%": 207}, "percent_of_heat_by_the_lowest_three_branches_in_100_nm_grains": 60, "lattice_thermal_diffusivity_mm2_per_s": 6.6, "isochoric_heat_capacity_MJ_per_m3_K": 2.18, "heat_carriers": {"median_free_path_nm": 37, "median_speed_km_per_s": 3.6, "median_lifetime_ps": 8.7, "percent_of_heat_capacity_that_carries_half_the_heat": 3.4}, "heat_carriers_along_the_best_direction": {"median_speed_km_per_s": 3.1, "median_lifetime_ps": 8.2, "percent_of_heat_capacity_that_carries_half_the_heat": 2.1}, "heat_carriers_along_the_worst_direction": {"median_speed_km_per_s": 1.7, "median_lifetime_ps": 24, "percent_of_heat_capacity_that_carries_half_the_heat": 0.14}, "frequency_below_which_heat_is_carried_cm-1": {"50%": 89, "90%": 193}, "percent_of_heat_by_frequency_cm-1": {"0 to 50": 22, "50 to 75": 14, "75 to 100": 21, "100 to 125": 12, "125 to 150": 13, "150 to 175": 4, "175 to 200": 4, "200 to 225": 3, "225 to 250": 2, "over 250": 4}, "percent_of_heat_by_branch": {"1": 17, "2": 22, "3": 30, "4": 7, "5": 6, "6": 3, "7 to 36": 15}, "modes_that_carry_the_most_heat": [{"branch": 3, "at": "q = (1/9, 0, 0)", "equivalent_wavevectors": 6, "frequency_cm-1": 46, "speed_km_per_s": 7.0, "lifetime_ps": 30, "percent_of_heat": 2.9}, {"branch": 3, "at": "q = (0, 1/9, 1/3)", "equivalent_wavevectors": 6, "frequency_cm-1": 46, "speed_km_per_s": 6.8, "lifetime_ps": 24, "percent_of_heat": 2.0}, {"branch": 3, "at": "q = (1/9, 0, 1/3)", "equivalent_wavevectors": 6, "frequency_cm-1": 47, "speed_km_per_s": 6.8, "lifetime_ps": 24, "percent_of_heat": 1.9}, {"branch": 2, "at": "q = (1/9, 0, 0)", "equivalent_wavevectors": 6, "frequency_cm-1": 29, "speed_km_per_s": 4.5, "lifetime_ps": 41, "percent_of_heat": 1.6}, {"branch": 3, "at": "q = (1/9, 1/9, 1/3)", "equivalent_wavevectors": 12, "frequency_cm-1": 78, "speed_km_per_s": 6.5, "lifetime_ps": 13, "percent_of_heat": 1.6}, {"branch": 2, "at": "q = (1/9, 0, 1/3)", "equivalent_wavevectors": 6, "frequency_cm-1": 30, "speed_km_per_s": 4.3, "lifetime_ps": 39, "percent_of_heat": 1.3}, {"branch": 2, "at": "q = (0, 1/9, 1/3)", "equivalent_wavevectors": 6, "frequency_cm-1": 32, "speed_km_per_s": 4.3, "lifetime_ps": 38, "percent_of_heat": 1.3}, {"branch": 3, "at": "q = (1/9, 1/9, 2/3)", "equivalent_wavevectors": 12, "frequency_cm-1": 79, "speed_km_per_s": 6.3, "lifetime_ps": 12, "percent_of_heat": 1.3}], "heat_capacity_weighted_anharmonic_linewidth_percent_of_frequency": 0.98, "cubic_forces_at_classical_thermal_displacements_percent_of_harmonic": 22, "four_phonon_percent_of_heat_carrying_phonons_scattering": 10, "tunnelling_percent_of_conductivity": 2}, "structure": {"cell": {"a": 6.658, "c": 17.195}, "sites": [["Mn", "9d", 0.5, 0, 0.5], ["P", "3b", 0, 0, 0.5], ["S", "6c", 0, 0, 0.2434], ["S", "18h", 0.1642, 0.8358, 0.5744]], "relaxed_in": "r²SCAN+rVV10", "starting_structure": "a calculated one from the Alexandria database"}, "ground_state": {"method": "r²SCAN+rVV10", "program": "dft", "energy_above_hull_meV_per_atom": 29, "magnetic_order": "antiferromagnetic"}, "notes_on_the_results": {"notes": ["The force constants were fitted to the forces in 46 randomly displaced supercells, without the long-range forces of Born charges, which couldn't be calculated.", "The conductivity would be 14% higher without four-phonon scattering, and 8% lower in the relaxation-time approximation.", "Our own correction for the longest sound waves, which phono3py's mesh samples poorly, gives 6% of the conductivity.", "The grains' walls are taken to scatter every phonon. The conductivity in grains includes 0.31 W/(m K) of tunnelling, which was calculated again with the walls' scattering added to the modes' widths. The values by axis within one grain include tunnelling.", "By the fitted force constants, the lowest optical mode at Γ is 153 cm⁻¹, with 57% of its kinetic energy on S (39% on S2 and 18% on S1), 27% on P and 16% on Mn; and the lowest mode of the waves that double the cell, at q = (0, 0, 3/2), is 27 cm⁻¹, moving the atoms mostly perpendicular to c, with 56% of its kinetic energy on S (42% on S2 and 14% on S1) and 37% on Mn. Under 40 cm⁻¹ the fit can be off by tens of cm⁻¹, and can hide a weak instability. A mode can be low because its atoms are heavy, so these shares needn't show which atom is held most loosely.", "A separate calculation of its harmonic spectrum, by frozen waves, found no imaginary mode at its own wavevectors."]}, "run_times": {"this_property": ["Drawing of randomly displaced supercells: 2 s on 4 vCPUs (AMD EPYC).", "r²SCAN+rVV10 single point, 50 runs (spin-polarised): from 49 s (72 atoms, 16 k-points) to 4.1 min (120 atoms, 18 k-points) on 16 vCPUs (AMD EPYC), summing to 98 min.", "PBEsol+U single point, 12 runs (24 atoms, spin-polarised): from 6 s (16 k-points, light settings) to 23 s (25 k-points) on 4 vCPUs (AMD EPYC), summing to 2.4 min.", "PBEsol+U search for the lowest filling of the orbitals, 2 runs (24 atoms, 16 k-points, spin-polarised, light settings): 5 to 25 s each on 4 vCPUs (AMD EPYC).", "PBEsol+U relaxation, 2 runs (24 atoms, spin-polarised): 29 s (108 k-points, 9 steps) and 58 s (242 k-points, 6 steps) on 16 vCPUs (AMD EPYC).", "PBEsol+U single point with band energies (24 atoms, 242 k-points, bands at 68 k-points, spin-polarised): 29 s on 16 vCPUs (AMD EPYC).", "phono3py and FourPhonon, phonon Boltzmann transport with three-phonon scattering and randomly sampled four-phonon processes, after a fit of force constants to given forces (12 atoms, 729 three-phonon q-points): 4.0 min on 16 vCPUs (AMD EPYC).", "Together these used 28 vCPU-hours."]}}